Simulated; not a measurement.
{"formula": "Mg6InBi5", "space_group": "P-1", "property": "plasma frequency and Fermi velocity", "method": {"name": "r²SCAN+rVV10", "program": "The DFT code and BoltzTraP2 26.3.1", "known_error": "In our tests on 28 metals, its plasma frequencies missed the measured ones by 13% in the median and were mostly too high, most of all in the magnets Fe and FeSn, at 1.7 and 2.6 times the measured."}, "notes": ["BoltzTraP2 interpolated the bands from 946 irreducible k-points. The sums over the Fermi surface are at 300 K, without spin–orbit coupling. The plasma frequency is Drude's, unscreened. All electrons are taken to have one mean free path λ, which isn't calculated. Correlations that make electrons heavier are left out."], "values": {"plasma_frequency_eV": 3.04, "rms_fermi_velocity_1e5_m_per_s": 5.64, "resistivity_times_mean_free_path_1e-16_ohm_m2": 32.6, "lowest_plasma_frequency_eV": 2.4, "highest_plasma_frequency_eV": 3.97, "resistivity_times_mean_free_path_along_best_axis_1e-16_ohm_m2": 21.5, "resistivity_times_mean_free_path_along_worst_axis_1e-16_ohm_m2": 45.2}, "structure": {"cell": {"a": 6.677, "b": 6.772, "c": 7.819, "alpha": 87.36, "beta": 70.96, "gamma": 76.57}, "sites": [["Mg", "2i", 0.0794, 0.3227, 0.7271], ["Mg", "2i", 0.3112, 0.9507, 0.2114], ["Mg", "2i", 0.4758, 0.4145, 0.3126], ["In", "1a", 0, 0, 0], ["Bi", "1f", 0.5, 0, 0.5], ["Bi", "2i", 0.1326, 0.7275, 0.5647], ["Bi", "2i", 0.3083, 0.358, 0.0167]], "relaxed_in": "r²SCAN+rVV10", "starting_structure": "a calculated one from the Alexandria database"}, "ground_state": {"method": "r²SCAN+rVV10", "program": "dft", "energy_above_hull_meV_per_atom": 122, "magnetic_order": "none"}, "notes_on_the_results": {"notes": ["The plasma frequency is 3.97 eV at 11° from [110], 2.50 at 11° from the normal to the ab plane and 2.40 at 3° from [1−10], with a root mean square of 3.04. On their own k-mesh, these sums have 0.30 states per eV and atom at the Fermi level.", "The resistivity times λ is 21.5 × 10⁻¹⁶ Ω m² at 15° from [110], 42.6 along c and 45.2 at 13° from [1−10], with a harmonic mean of 32.6."]}, "run_times": {"this_property": ["r²SCAN+rVV10 single point with band energies, 5 runs (12 atoms, 144 k-points): from 11 s (bands at 123 k-points) to 1.7 min (bands at 320 k-points) on 16 vCPUs, summing to 5.2 min.", "BoltzTraP2, band interpolation and Boltzmann transport, 3 runs (12 atoms, 4 bands): from 3 s (123 irreducible k-points) to 6 s (946 irreducible k-points) on 4 vCPUs (AMD EPYC), summing to 12 s.", "Together these used 84 vCPU-minutes."]}}